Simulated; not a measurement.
{"property": "adsorption energy beyond DFT", "adsorbate": "CO", "adsorbate_name": "carbon monoxide", "adsorbate_formula": "CO", "surface": "bare Ta(110)", "series": ["Adsorption of light diatomic gases on bare Ta(110), changing the molecule", "Adsorption of CO on the close-packed faces of bare metals, changing the metal"], "definition": "The energy of the slab with one adsorbate, less those of the relaxed clean slab and the free adsorbate, so that a negative one means binding. It has no zero-point, thermal or spin–orbit term.", "slab": "The slab was cut from the bulk crystal, with 4 atomic layers. The lowest 2 are held at the bulk's places. Its cell has 64 Ta, and one adsorbate on one side, which is 0.81 per nm².", "structures": "A value beyond DFT is from single points on r²SCAN+rVV10's lattice and structures, and not at its own minimum. The structure with the adsorbate is the lowest found in which it stays whole, from poses that learned potentials proposed. Its C is bonded to 3 Ta of the surface; its O is bonded to 3 Ta of the surface.", "methods": {"RPA": "Exact exchange and the RPA's correlation on PBEsol's orbitals, with PAW, cutoffs of 570 eV for the orbitals and 200 eV for the response, and the DFT code's own corrections for that cutoff and for the mesh. It takes the whole slab, without spin, in a cell 22 Å high, with a shifted 2×2 mesh, and the free adsorbate in a box. The slab has Fermi–Dirac smearing of 0.1 eV.", "the functionals": "Plane-wave PAW DFT, with a dipole correction and Gaussian smearing of 0.2 eV, extrapolated to none. r²SCAN+rVV10 relaxed the slabs at a cutoff of 570 eV with a shifted 3×3 mesh. rev-vdW-DF2, vdW-DF2 and RPBE each relaxed the lowest structure and its references again, with no search of its own (so a looser form may be lower in it) and with the slab scaled to its own lattice, at 510 eV (570 for vdW-DF2). The free adsorbate is in a box, at Γ with 0.01 eV of smearing. The DFT code's cutoffs are the middle of a smooth edge, and its single points have its search for lower electronic states. The slab's runs have no spin."}, "known_errors": {"beyond DFT": "This sort of face and adsorbate is unchecked against measurements. Against 14 measured energies of H, O, I, CH₃, CO and NO on late transition metals, RPA erred by 0.12 eV (6%) on average, which met our marks; r²SCAN+rVV10 erred by 0.54 eV (27%) in the same cases. In tests of convergence alone, a finer mesh or a higher response cutoff moved the RPA by 0.01 eV (1%) on average.", "the functionals": "Against 21 measured energies of atoms, CH₃, CO and NO on late transition metals, most at a higher coverage than ours, r²SCAN+rVV10 failed our check. It missed them by 0.55 eV on average (23% of their mean), always binding too strongly, and changes between like cases by 0.14 eV (38%). The other methods' errors in the energies were 20% in rev-vdW-DF2, 8% in vdW-DF2 and 8% in RPBE. For CO and NO alone r²SCAN+rVV10's error was 51%, and it put CO on another site on 4 of 5 metals where it is measured on top. Against the RPA on its own structures, on Cu, Ru, Mo and TiN, r²SCAN+rVV10 bound molecules more strongly by 0.42 eV on average (44%, in 38 cases), and atoms and radicals by 0.45 eV (12%, in 17). rev-vdW-DF2 did so by 21% and 13%. In 70 random cases, two searches that were at least as thorough as this one differed by over 0.05 eV in five (by up to 1.2 eV, or about 50%), and in a sixth only one of them found a minimum with the molecule whole. So a lower structure is missed in a few per cent or more. In 25 cases, 1.3 to 2 times the area moved the energy by 0.02 eV on average (1%), and 0.19 at most. On ten metallic faces two more held layers moved CO's and O's energies by 0.06 eV on average (2%), and by 0.13 at most."}, "adsorption_energy_eV": {"RPA": -2.48, "r²SCAN+rVV10": -3.37, "rev-vdW-DF2": -2.9, "vdW-DF2": -2.09, "RPBE": -2.33}, "agreement": "All the methods agree on the sign.", "structure": {"about": "In Å, from the slab's nearest atom, with z along the outward normal.", "cell_ang": [[11.41, 0.0, 0.0], [-3.803, 10.757, 0.0], [0.0, 0.0, 24.0]], "adsorbate": ["C -1.38 0.97 1.11", "O -2.47 1.75 1.29"], "nearest_atoms_of_the_slab": ["Ta 0.00 0.00 0.00", "Ta -2.93 0.00 -0.10", "Ta -0.98 2.77 -0.10", "Ta -3.90 2.75 -0.09", "Ta -1.96 1.38 -2.38", "Ta -1.92 -2.67 -0.15", "Ta 1.88 2.70 -0.15", "Ta -2.00 5.44 -0.15", "Ta -5.80 0.07 -0.15", "Ta 0.90 1.38 -2.36"]}, "run_times": ["the RPA on PBEsol's orbitals, in the DFT code, 2 runs (64 to 66 atoms): 235 to 254 s each on one H200.", "the RPA on PBEsol's orbitals, for the free adsorbate, in the DFT code (2 atoms): 14 s on one H200."]}